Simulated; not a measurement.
{"formula": "K2ZrSi3O9", "space_group": "P6_3/m", "property": "point defect", "of": {"defect": "P on Si's site"}, "method": {"name": "r²SCAN supercell at one k-point, searched from several starting structures in PBEsol, corrected for its size, and set against HSE06's band edges", "program": "VASP 6.6.1, with our DFT code for the band edges and the permittivity, and pydefect 0.10.1 for the correction"}, "notes": ["Charges from +1 to −3 were calculated, in a supercell of 90 atoms whose images lie 10.2 Å apart. There, at one mean-value k-point, away from Γ, VASP relaxed 20 defect structures with PBEsol, and then, with r²SCAN, the best at each charge that the defect held. A relaxation stops, often at its first step in the second functional, once it is predicted to gain under 4 meV more in the first or 8 meV in the second, and that gain is counted. One that runs out of steps may have up to 50 meV left. The size correction (after Kumagai and Oba) uses a static permittivity of 8.8 to 9.4 by axis.", "The remaining notes are on the crystal's structure and ground state.", "The gap in r²SCAN is typically 20 to 30% too narrow, by our tests."], "caution": "Some of these results are doubtful; see the notes after them.", "structure": {"cell": {"a": 6.927, "c": 10.242}, "sites": [["K", "4f", "1/3", "2/3", 0.0547], ["Zr", "2b", 0, 0, 0], ["Si", "6h", 0.3859, 0.1241, 0.25], ["O", "6h", 0.4841, 0.3949, 0.25], ["O", "12i", 0.0161, 0.7611, 0.6167]], "relaxed_in": "r²SCAN", "starting_structure": "a measured one from the Crystallography Open Database"}, "values": {"host_band_gap_eV": 6.68, "stable_charges": [1, 0, -1], "further_charges_may_be_stable": true, "transition_levels": [{"charges": "+1/0", "above_valence_band_eV": 5.23, "below_conduction_band_eV": 1.45, "kind": "electron localised at the defect"}, {"charges": "0/-1", "above_valence_band_eV": 5.4, "below_conduction_band_eV": 1.28}], "formation_energy_with_fermi_level_at_valence_band_top_eV": {"+1": -3.54, "0": 1.69, "-1": 7.09}, "formation_energy_with_fermi_level_in_mid_gap_eV": -0.2, "growth_for_these_energies": {"favours_the_defect": "most", "chemical_potentials_from_elements_at_0_K_eV": {"P": -0.03, "Si": -1.92}, "in_equilibrium_with": ["solid K₂ZrSi₆O₁₅ (structure by analogy)", "solid KP₁₅ from the Materials Project", "solid ZrSiO₄ from the Materials Project", "solid K₂Zr(PO₄)₂ from the Materials Project"]}, "unpaired_electrons": {"+1": 0, "0": 1, "-1": 0}, "capture_of_a_carrier": {"charge_before": 0, "captures": "hole", "zero_phonon_line_eV": 5.23, "relaxation_energy_eV": 1.25, "mean_phonon_energy_meV": 86, "huang_rhys_factor": 14.5, "classical_barrier_to_nonradiative_capture_eV": 3.14, "emission_peak_if_radiative_eV": 3.97, "emission_width_at_300_K_eV": 0.8}}, "ground_state": {"method": "r²SCAN", "program": "our DFT code", "energy_above_hull_meV_per_atom": 0, "magnetic_order": "none"}, "notes_on_the_results": {"notes": ["Aligned by the mean electrostatic potential, HSE06's valence-band top lies 0.81 eV below r²SCAN's, and its conduction-band bottom 0.24 eV above r²SCAN's, whose gap is 5.63 eV with the supercell's settings. Unless it is said below, a deep level stays put while those edges move, so its depth changes by that edge's shift.", "At the level (+1/0) the electron is localised on a single Zr (one with 6 O neighbours). Its energy is taken from the orbital that it fills, in the distorted cell with that orbital empty, since r²SCAN would spread it out, and moves with the conduction-band bottom from r²SCAN to HSE06.", "At a charge of +1, it has 4 O at 1.51 to 1.57 Å, where Si had 4 O at 1.60 to 1.65 Å. At a charge of −1, it has 3 O at 1.59 to 1.62 Å, where Si had 4 O at 1.60 to 1.65 Å (of which 1 O is now 3.26 Å away), and lies 1.2 Å off the site. At a charge of −3, it has 2 O at 1.64 to 1.78 Å, where Si had 4 O at 1.60 to 1.65 Å (of which 2 O are now 2.88 to 3.32 Å away), and lies 0.6 Å off the site, and one O atom has moved 1.6 Å away from the defect's site. At a charge of 0 the defect has the localised electron. 87% of its orbital is on one Zr. The Zr's 6 bonds to O, of 2.04 to 2.22 Å, lengthen by between 0.05 and 0.13 Å.", "At a charge of 0 the defect can capture a hole from the valence-band top, which frees 5.23 eV. The atoms then move, by 2.7 amu^½ Å in mass-weighted distance, and give 1.25 eV to phonons, so the emission peaks at 3.97 eV. Of that relaxation, 0.42 eV is the correction for the cell's size, mostly for the ions' polarisation beyond it. The motion and its forces are only those within the cell. By the forces that set off that motion, the phonons' mean energy is 86 meV, and so the Huang–Rhys factor is 15. That makes the band 0.77 eV wide at half its height in the cold, and 0.80 eV at 300 K. The two states' parabolas cross 3.1 eV up, which is the classical barrier to capture without light. Any error in HSE06's gap passes into these energies. Stiff modes rule the phonons' mean energy, so the Huang–Rhys factor is a lower bound. The hole is taken from its band's edge, though by this method it first traps itself in this crystal, by 0.95 eV, which would lower the zero-phonon line by as much. In our tests in GaN, this method's emission peaks were 0.15 to 0.9 eV too low.", "These further numbers aren't settled. A state at a charge of −2 isn't counted, since this method can't put a further, loosely held electron on the same footing as the trapped first one. If it is counted, then by r²SCAN's own states, at +1, 0, −1, −2 and −3, without the trapped one, the metastable (−2/−3) lies 0.66 eV below the conduction-band bottom.", "At a charge of −3, but for the move of the conduction-band bottom to HSE06's, electrons are bound hardly more deeply than in the perfect crystal, if at all, and may lie on the host. So that charge isn't counted. By this method an electron also traps itself in the perfect crystal, by 0.80 eV, so no more than the rest of its depth binds it to the defect. Whether a charge more negative than −1 is stable isn't known, since that turns on an energy that this method can't give.", "These numbers aren't settled, and are only for information. With the Fermi level at the valence-band top, the formation energy came out at 20.11 eV at a charge of −3. Counted from the valence-band top, the runs put the level (−1/−3) at 6.51 eV.", "O₂ is taken as no richer than at 1000 K and 1 bar, and all else is at 0 K. With the Fermi level less than 3.54 eV above the valence-band top its energy is below zero, so it would form until it had pushed the Fermi level back.", "The charge 0 is stable by only 0.09 eV, which is within this method's error, so it may not be stable at all. Only the nearest neighbours are listed, so longer bonds may be left out. HSE06 often makes so wide a gap too narrow, by a few tenths of an eV or, in the widest, by over 2 eV, so levels may lie further from one edge or both than is given, and one just inside the true gap may be missed. The edges' error also passes into the formation energies of charged states, and of those with a shallow or localised carrier."], "on_the_method": {"known_error": "Twenty donors' levels were 0.15 eV from measured ones on average, but the seven deeper than 0.1 eV were 0.4 off and the worst 1.4; formation energies were 0.5 eV off for Schottky and Frenkel pairs, nearly all in halides, and a like calculation of neutral oxygen vacancies was 0.8 eV off."}}, "run_times": {"this_property": ["Our DFT code, r²SCAN single point (30 atoms, 48 k-points): 14 s on 4 vCPUs (Intel Xeon 6975P-C).", "Our DFT code, HSE06 single point with band energies (30 atoms, 18 k-points, bands at 1 k-point): 97 s on 16 vCPUs (Intel Xeon).", "Our DFT code, r²SCAN single point with band energies (30 atoms, 75 k-points, bands at 4 k-points): 9 s on 16 vCPUs (Intel Xeon).", "Our DFT code, r²SCAN DFPT Γ-point phonons, permittivity and Born charges with their ground state (30 atoms, 48 k-points, further k-points of its own for the field's response): 2.6 min on 16 vCPUs (Intel Xeon).", "pydefect, finite-size charge corrections, 30 runs: 2 to 5 s each on 4 vCPUs, summing to 70 s.", "Its runs, timed or not, include those on the perfect crystal, and any on an element, but not those behind its hull of competing phases."]}}